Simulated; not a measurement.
{"formula": "C8H7ClO3", "space_group": "P2_1", "property": "electric field gradients and quadrupole couplings", "method": {"name": "r²SCAN+rVV10", "program": "dft", "known_error": "In our tests on 74 crystals, 83 quadrupole couplings of various elements lay typically 10% from the measured ones, and within 25% four times in five, though small ones can be far off."}, "notes": ["The gradients are for atoms at rest. Vzz is the tensor's principal value of largest size. A coupling is the size of eQVzz/h, for the isotope's tabulated quadrupole moment Q (Stone, IAEA, INDC(NDS)-0833, 2021). A site's number counts its element's sites in the structure's order.", "Our tests had no ²H. Where water or a CH₃, NH₃ or NH₄ group turns, a measured coupling is an average, and can be far smaller.", "The remaining notes are on the crystal's structure and ground state.", "In a crystal of molecules, the gap in r²SCAN+rVV10 was typically 35 to 45% narrower than by G₀W₀ in our tests."], "caution": "Some of these results are doubtful; see the notes after them.", "structure": {"cell": {"a": 7.918, "b": 7.4, "c": 13.789, "beta": 106.46}, "sites": [["C", "2a", 0.0447, 0, 0.4325], ["C", "2a", 0.0722, 0.5317, 0.8333], ["C", "2a", 0.0827, 0.6614, 0.9075], ["C", "2a", 0.0975, 0.4358, 0.6599], ["C", "2a", 0.1093, 0.5734, 0.7429], ["C", "2a", 0.1274, 0.8373, 0.8906], ["C", "2a", 0.1571, 0.7508, 0.7285], ["C", "2a", 0.1651, 0.8823, 0.8011], ["C", "2a", 0.3398, 0.5726, 0.4153], ["C", "2a", 0.358, 0.1472, 0.2051], ["C", "2a", 0.3659, 0.1928, 0.1087], ["C", "2a", 0.377, 0.28, 0.2782], ["C", "2a", 0.3936, 0.3708, 0.0857], ["C", "2a", 0.4069, 0.4597, 0.2575], ["C", "2a", 0.4159, 0.5014, 0.1605], ["C", "2a", 0.4474, 0.5981, 0.3411], ["H", "2a", 0.0581, 0.3052, 0.683], ["H", "2a", 0.054, 0.6248, 0.9772], ["H", "2a", 0.1058, 0.5542, 0.422], ["H", "2a", 0.1326, 0.9386, 0.9481], ["H", "2a", 0.188, 0.7862, 0.659], ["H", "2a", 0.2001, 1.0196, 0.7878], ["H", "2a", 0.2828, 0.5022, 0.5916], ["H", "2a", 0.2898, 0.0168, 0.4932], ["H", "2a", 0.3166, 0.2089, 0.6141], ["H", "2a", 0.3365, 0.0084, 0.2232], ["H", "2a", 0.3516, 0.0902, 0.0508], ["H", "2a", 0.372, 0.2428, 0.3535], ["H", "2a", 0.401, 0.4086, 0.0112], ["H", "2a", 0.4136, 0.7333, 0.309], ["O", "2a", 0.0099, 0.0829, 0.5014], ["O", "2a", 0.1708, 0.5555, 0.3698], ["O", "2a", 0.2051, 0.9678, 0.4289], ["O", "2a", 0.2599, 0.4115, 0.6384], ["O", "2a", 0.371, 0.091, 0.6063], ["O", "2a", 0.4052, 0.5726, 0.5067], ["Cl", "2a", 0.0057, 0.3145, 0.8553], ["Cl", "2a", 0.4685, 0.72, 0.132]], "relaxed_in": "r²SCAN+rVV10", "starting_structure": "a measured one from the Crystallography Open Database"}, "values": {"sites": {"C1": {"Vzz_1e21_V_per_m2": 4.15, "asymmetry": 0.69}, "C2": {"Vzz_1e21_V_per_m2": -3.43, "asymmetry": 0.87}, "C3": {"Vzz_1e21_V_per_m2": 2.53, "asymmetry": 0.31}, "C4": {"Vzz_1e21_V_per_m2": 3.38, "asymmetry": 0.46}, "C5": {"Vzz_1e21_V_per_m2": 1.82, "asymmetry": 0.65}, "C6": {"Vzz_1e21_V_per_m2": 2.95, "asymmetry": 0.15}, "C7": {"Vzz_1e21_V_per_m2": 2.83, "asymmetry": 0.2}, "C8": {"Vzz_1e21_V_per_m2": 3.03, "asymmetry": 0.04}, "C9": {"Vzz_1e21_V_per_m2": 3.98, "asymmetry": 0.79}, "C10": {"Vzz_1e21_V_per_m2": 3.02, "asymmetry": 0.05}, "C11": {"Vzz_1e21_V_per_m2": 2.93, "asymmetry": 0.16}, "C12": {"Vzz_1e21_V_per_m2": 2.92, "asymmetry": 0.2}, "C13": {"Vzz_1e21_V_per_m2": 2.52, "asymmetry": 0.3}, "C14": {"Vzz_1e21_V_per_m2": 1.82, "asymmetry": 0.67}, "C15": {"Vzz_1e21_V_per_m2": -3.49, "asymmetry": 0.85}, "C16": {"Vzz_1e21_V_per_m2": 3.2, "asymmetry": 0.43}, "H1": {"Vzz_1e21_V_per_m2": 2.62, "asymmetry": 0.06, "isotope": "2H", "quadrupole_coupling_size_MHz": 0.181, "highest_NQR_line_MHz": 0.138}, "H2": {"Vzz_1e21_V_per_m2": 2.92, "asymmetry": 0.07, "isotope": "2H", "quadrupole_coupling_size_MHz": 0.202, "highest_NQR_line_MHz": 0.155}, "H3": {"Vzz_1e21_V_per_m2": 2.83, "asymmetry": 0.11, "isotope": "2H", "quadrupole_coupling_size_MHz": 0.196, "highest_NQR_line_MHz": 0.152}, "H4": {"Vzz_1e21_V_per_m2": 2.91, "asymmetry": 0.05, "isotope": "2H", "quadrupole_coupling_size_MHz": 0.201, "highest_NQR_line_MHz": 0.153}, "H5": {"Vzz_1e21_V_per_m2": 2.82, "asymmetry": 0.07, "isotope": "2H", "quadrupole_coupling_size_MHz": 0.195, "highest_NQR_line_MHz": 0.15}, "H6": {"Vzz_1e21_V_per_m2": 2.9, "asymmetry": 0.05, "isotope": "2H", "quadrupole_coupling_size_MHz": 0.2, "highest_NQR_line_MHz": 0.153}, "H7": {"Vzz_1e21_V_per_m2": 3.34, "asymmetry": 0.14, "isotope": "2H", "quadrupole_coupling_size_MHz": 0.231, "highest_NQR_line_MHz": 0.181}, "H8": {"Vzz_1e21_V_per_m2": 2.3, "asymmetry": 0.14, "isotope": "2H", "quadrupole_coupling_size_MHz": 0.159, "highest_NQR_line_MHz": 0.125}, "H9": {"Vzz_1e21_V_per_m2": 2.87, "asymmetry": 0.18, "isotope": "2H", "quadrupole_coupling_size_MHz": 0.198, "highest_NQR_line_MHz": 0.157}, "H10": {"Vzz_1e21_V_per_m2": 2.92, "asymmetry": 0.06, "isotope": "2H", "quadrupole_coupling_size_MHz": 0.202, "highest_NQR_line_MHz": 0.154}, "H11": {"Vzz_1e21_V_per_m2": 2.9, "asymmetry": 0.05, "isotope": "2H", "quadrupole_coupling_size_MHz": 0.2, "highest_NQR_line_MHz": 0.153}, "H12": {"Vzz_1e21_V_per_m2": 2.83, "asymmetry": 0.09, "isotope": "2H", "quadrupole_coupling_size_MHz": 0.195, "highest_NQR_line_MHz": 0.151}, "H13": {"Vzz_1e21_V_per_m2": 2.91, "asymmetry": 0.07, "isotope": "2H", "quadrupole_coupling_size_MHz": 0.201, "highest_NQR_line_MHz": 0.154}, "H14": {"Vzz_1e21_V_per_m2": 2.59, "asymmetry": 0.05, "isotope": "2H", "quadrupole_coupling_size_MHz": 0.179, "highest_NQR_line_MHz": 0.136}, "O1": {"Vzz_1e21_V_per_m2": -14.2, "asymmetry": 0.28, "isotope": "17O", "quadrupole_coupling_size_MHz": 8.81, "highest_NQR_line_MHz": 2.6}, "O2": {"Vzz_1e21_V_per_m2": 12.6, "asymmetry": 0.25, "isotope": "17O", "quadrupole_coupling_size_MHz": 7.81, "highest_NQR_line_MHz": 2.31}, "O3": {"Vzz_1e21_V_per_m2": 12.1, "asymmetry": 0.14, "isotope": "17O", "quadrupole_coupling_size_MHz": 7.47, "highest_NQR_line_MHz": 2.23}, "O4": {"Vzz_1e21_V_per_m2": -16.6, "asymmetry": 0.97, "isotope": "17O", "quadrupole_coupling_size_MHz": 10.3, "highest_NQR_line_MHz": 2.73}, "O5": {"Vzz_1e21_V_per_m2": 15.7, "asymmetry": 0.98, "isotope": "17O", "quadrupole_coupling_size_MHz": 9.7, "highest_NQR_line_MHz": 2.57}, "O6": {"Vzz_1e21_V_per_m2": -13.8, "asymmetry": 0.14, "isotope": "17O", "quadrupole_coupling_size_MHz": 8.52, "highest_NQR_line_MHz": 2.55}, "Cl1": {"Vzz_1e21_V_per_m2": 34.7, "asymmetry": 0.12, "Vzz_axis": "towards a neighbouring C", "isotope": "35Cl", "quadrupole_coupling_size_MHz": 68.6, "highest_NQR_line_MHz": 34.4}, "Cl2": {"Vzz_1e21_V_per_m2": 34.5, "asymmetry": 0.13, "Vzz_axis": "towards a neighbouring C", "isotope": "35Cl", "quadrupole_coupling_size_MHz": 68.2, "highest_NQR_line_MHz": 34.2}}}, "ground_state": {"method": "r²SCAN+rVV10", "program": "dft", "energy_above_hull_meV_per_atom": 232, "magnetic_order": "none"}, "notes_on_the_results": {"notes": ["By Löwdin's projections, Cl1's p orbital along the axis of Vzz holds 1.28 electrons, and the two across it 1.94 each on average; Cl2's p orbital along the axis of Vzz holds 1.29 electrons, and the two across it 1.94 each on average. These counts move charge from anions to cations, so they compare only between sites with like neighbours, and to about 0.03 electron. In our tests such counts followed large changes of a gradient, but not always those of about 10%.", "Where the asymmetry is near 1, Vzz's sign and axis say little."]}, "run_times": {"this_property": ["r²SCAN+rVV10 single point with electric field gradients (76 atoms, 60 k-points): 59 s on 16 vCPUs (Intel Xeon).", "r²SCAN+rVV10 single point (76 atoms, 60 k-points): 89 s on 16 vCPUs (Intel Xeon).", "Together these used 39 vCPU-minutes."]}}